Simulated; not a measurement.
{"formula": "BeIn2Po4", "space_group": "I-4", "property": "spin–orbit splittings at the band edges", "method": {"name": "r²SCAN with spin–orbit coupling", "program": "dft", "known_error": "In our tests on 11 semiconductors with no atom heavier than tellurium, r²SCAN's split-off energies were typically 5% under the measured ones (in Carrier and Wei, arXiv:cond-mat/0403409), while its gaps are usually too narrow, and its spin splittings have had only one test against measurement (Sakano et al., arXiv:1205.3005)."}, "notes": ["The bands, and so the gap, were made self-consistent with spin–orbit coupling, with no atom moved.", "The remaining notes are on the crystal's structure and ground state.", "Nearly all the compounds of Po from which the hull is built are copies of like elements' compounds, so a missing competing phase is likelier than usual.", "Without spin–orbit coupling, the gap in r²SCAN+rVV10 of a compound of Pb, Bi or Po can be far wider than the real one, as it is in PbTe and Bi₂Te₃.", "With spin–orbit coupling a gap in r²SCAN+rVV10 is usually too narrow, so it needn't be nearer the real one than the gap without."], "structure": {"cell": {"a": 6.188, "c": 12.525}, "sites": [["Be", "2a", 0, 0, 0], ["In", "2b", 0, 0, 0.5], ["In", "2c", 0, 0.5, 0.25], ["Po", "8g", 0.1933, 0.2569, 0.8713]], "relaxed_in": "r²SCAN+rVV10", "starting_structure": "a guess, made by putting other elements into another crystal's structure, with its cell estimated from like compounds, by learned potentials and a fit to DFT's volumes"}, "values": {"r²SCAN_gap_without_the_coupling_eV": 0.66, "r²SCAN_gap_with_the_coupling_eV": 0.0}, "ground_state": {"method": "r²SCAN+rVV10", "program": "dft", "energy_above_hull_meV_per_atom": 0, "magnetic_order": "none"}, "notes_on_the_results": {"notes": ["With the coupling any gap is under 0.05 eV in this functional, so there are no band edges to tell of."]}, "run_times": {"this_property": ["r²SCAN single point, 2 runs (7 atoms): 14 s (36 k-points) and 34 s (144 k-points) on 4 vCPUs (Intel Xeon).", "r²SCAN single point with band energies, 4 runs (7 atoms, 5×5×5 k-mesh): from 34 s (bands at 13 k-points) to 75 s (bands at 80 k-points) on 4 vCPUs (Intel Xeon), summing to 3.0 min.", "r²SCAN+SOC single point with band energies (7 atoms, 75 k-points, with a search for the band edges over many further k-points): 6.0 min on 16 vCPUs (Intel Xeon).", "Together these used 1.8 vCPU-hours."]}}